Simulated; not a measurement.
{"formula": "YMgPd4", "space_group": "F-43m", "property": "electric field gradients and quadrupole couplings", "method": {"name": "r²SCAN", "program": "our DFT code", "known_error": "In our tests on 74 crystals, 83 quadrupole couplings of various elements lay typically 10% from the measured ones, and within 25% four times in five, though small ones can be far off."}, "notes": ["The gradients are for atoms at rest. Vzz is the tensor's principal value of largest size. A coupling is the size of eQVzz/h, for the isotope's tabulated quadrupole moment Q (Stone, IAEA, INDC(NDS)-0833, 2021).", "The gradient at Pd is what is left of large parts that cancel. In our repeats of gradients over 0.3 × 10²¹ V/m² that passed our other checks, our DFT code's and VASP's sizes differed by over a quarter at 3 of 36 sites of Pd and 12 of 55 of Pt."], "structure": {"cell": {"a": 7.522}, "sites": [["Y", "4a", 0, 0, 0], ["Mg", "4c", 0.25, 0.25, 0.25], ["Pd", "16e", 0.6244, 0.6244, 0.6244]], "relaxed_in": "r²SCAN", "starting_structure": "a calculated one from the Alexandria database"}, "values": {"sites": {"Y": {"Vzz_1e21_V_per_m2": 0.0}, "Mg": {"Vzz_1e21_V_per_m2": 0.0}, "Pd": {"Vzz_1e21_V_per_m2": -8.16, "asymmetry": 0.0, "Vzz_axis": "along ⟨111⟩", "isotope": "105Pd", "quadrupole_coupling_size_MHz": 130, "highest_NQR_line_MHz": 39.0}}}, "ground_state": {"method": "r²SCAN", "program": "our DFT code", "energy_above_hull_meV_per_atom": 129, "magnetic_order": "none"}, "repeats": [{"of": "a calculation of field gradients", "report": ["Electric field gradients at Pd, by VASP in r²SCAN, for the crystal at rest. Vzz is the tensor's principal value of largest size, in 10²¹ V/m², and η its asymmetry. C_Q is the size of eQVzz/h, for ¹⁰⁵Pd, which has spin 5/2 and Q = +660 mb. Every atom is held where it was in our DFT code's calculation of the field gradients.", "Pd: Vzz = −8.40 along ⟨111⟩ and η = 0, so ¹⁰⁵Pd has C_Q = 134 MHz and its highest NQR line at 40.2 MHz.", "Among this site's atoms, Vzz lies along 4 different directions.", "Vzz at other sites: Y 0 by symmetry, Mg 0 by symmetry.", "In our tests in r²SCAN, gradients of over 10²¹ V/m² differed between the two codes by 2.5% in the median, and by 14% or more at one site in ten.", "The number of sites follows from the structure, which the repeat holds, so it isn't checked."]}], "notes_on_the_results": {"notes": ["Among the atoms of Pd, Vzz lies along 4 different directions.", "By Löwdin's projections, Pd's d orbitals hold 9.38 electrons, and dxy + dx²−y² − (dxz + dyz)/2 − dz² is +0.07, with z along the axis of Vzz. These counts move charge from anions to cations, so they compare only between sites with like neighbours, and to about 0.03 electron. A positive imbalance makes Vzz more positive, but uneven p orbitals, which aren't counted, often outweigh it."]}, "run_times": {"this_property": ["Our DFT code, r²SCAN single point with electric field gradients, 2 runs (6 atoms): 21 s (12×12×12 k-mesh) and 33 s (16×16×16 k-mesh) on 4 vCPUs (Intel Xeon).", "Our DFT code, r²SCAN single point (6 atoms, 1,024 k-points): 14 s on 4 vCPUs (Intel Xeon).", "Together these used 4.5 vCPU-minutes."]}}